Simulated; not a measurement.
{"step": "Rh(Cp)* + H* → Rh* + CpH*", "abbreviations": {"CpH": "cyclopentadiene, C5H6", "Cp": "cyclopentadienyl, C5H5"}, "face": "Rh(100)", "about": "Part of a network of reactions for the thermal atomic layer deposition of Rh on itself. The slab was cut from the crystal at rev-vdW-DF2's lattice (a = 3.811 Å), and is 7.6 Å thick, with its lowest 60% of atoms held. In rev-vdW-DF2 its surface energy is 14% above that of the lowest face that was tried, (111). In rev-vdW-DF2's tests of this slab with Cl, CO and an adatom, a finer k-mesh than the energies' moved an energy of adsorption by up to 0.01 eV (0.6%), a wider cell (where the site was the same) by 0.007 eV (0.4%), and more held layers by 0.02 eV (1.1%), where the percentages are of those energies' mean size.", "method": "Plane-wave PAW DFT in our DFT code. rev-vdW-DF2 made the structures and vibrations, from starts that learned potentials proposed, and r²SCAN+rVV10, optB88-vdW and RPBE are single points on those structures. optB88-vdW is close kin to rev-vdW-DF2, so their agreement shows little, and RPBE has no dispersion, so it binds large fragments too weakly. A star marks what is adsorbed. Each fragment is alone in its cell on a clean face, where a film that grows is crowded and rough. Energies are electronic, with no zero-point energy unless they say so. The slab is Rh80, with its lowest 48 atoms held, in a cell of 1.16 nm² by 25 Å, with a dipole correction. Its k-mesh is 2×2 shifted for structures and 3×3 for energies, which are extrapolated from a Gaussian smearing of 0.2 eV. Each energy had a search for lower electronic states. rev-vdW-DF2's also tested for a magnet, and the other methods have spin only where it found one. Wavenumbers are with the slab held still, so by the reduced mass the stretch of a bond to one of its atoms is too low, by up to about half where that atom is much the lighter. Reactants and products are each at their lowest found, and apart, from runs that aren't among those timed here. Atoms count as bonded within 1.22 times the sum of their covalent radii plus 0.1 Å, and hollows of different stacking aren't told apart.", "search": "The learned potential PET-MAD began 64 scans, and refined the lowest, which it also tried at 24 other places. Another learned potential climbed from 32 copies of the lowest tops. DFT tried 2 of the lowest paths, and a lower one may exist. Moves between sites and conformers are taken to be faster than the step. One calculator jumped between all these structures, which is the likely cause of any warning on its trajectory's energy.", "known_errors": ["Against 15 barriers of small molecules on Ru, Rh, Ir and NiAl, derived from measurements (three are those of functionals that match molecular beams, one of them RPBE), the mean absolute error was 0.41 eV (46% of the mean size) in rev-vdW-DF2, 0.50 (55%) in r²SCAN+rVV10, 0.35 (39%) in optB88-vdW and 0.16 (18%) in RPBE. On average rev-vdW-DF2 put the 7 from the gas 0.56 eV (77%) too low, the 5 splittings on the surface 0.29 eV (31%) too low and the 3 recombinations 0.28 eV (22%) too high. In rev-vdW-DF2, 29 differences between them of over 0.2 eV (0.87 on average) were 58% off, and 86% had the right sign. So rev-vdW-DF2 missed our pass mark (0.2 eV and 25%, with differences under 50% off and 85% right in sign). RPBE met it. Trends between faces are barely tested. No measured case had a halogen, a precursor or a large ligand, or was on Mo or a silicide.", "In all 26 whole reactions that were checked against tabulated enthalpies (of metal halides, carbonyls and RuO₄), all four methods put the way from the gaseous precursor to the film too far uphill, by a mean 1.6 to 1.9 eV a molecule (47% to 57% of the mean size). Their spread doesn't show this error, and how it's shared among the steps is unknown.", "A random 162 steps were searched again on PET-MAD alone, about three times as hard and from another seed. In rev-vdW-DF2 its top was over 0.1 eV lower (about 14% of a typical barrier) in 24, and that much higher in 11. Only 10 of the lower ones were converged saddles that lead to the products, and those were at most 0.5 eV lower.", "As a test of the program alone, VASP made r²SCAN+rVV10 single points on the same structures for 1099 steps of smaller fragments without spin. Its barriers differed from our DFT code's by a mean 0.004 eV (0.6% of their mean size), and by at most 0.03."], "outcome": "On the lowest proposed path DFT couldn't converge this step's saddle, so the barrier is only an estimate, which may be too high or too low. The top is no stationary point: DFT relaxed it with its reacting coordinates held where PET-MAD's path was highest, and with springs on any other bond within the adsorbate that was about to part. ", "reaction_energy_eV": {"rev-vdW-DF2": 0.3, "r²SCAN+rVV10": 0.29, "optB88-vdW": 0.3, "RPBE": 0.79, "range": "0.50 eV, 119% of their mean size (0.01 eV without RPBE)", "signs": "agree"}, "in_rev-vdW-DF2": {"apart": {"Rh(Cp)*": "Rh to 4 Rh", "H*": "H to 2 Rh", "Rh*": "Rh to 4 Rh", "CpH*": "C to 1 Rh (×4); H to 1 Rh"}, "at_the_top": {"bonds_to_the_slab_Å": {"Rh1–Rh(s)": [2.46, 2.49, 2.67, 2.76], "C2–Rh(s)": [2.25], "C4–Rh(s)": [2.13], "C6–Rh(s)": [2.26], "C8–Rh(s)": [2.1], "C10–Rh(s)": [2.23], "H12–Rh(s)": [1.64]}, "own_bonds_Å": {"C2–C4": 1.45, "C4–C6": 1.47, "C6–C8": 1.44, "C2–C10": 1.51, "C8–C10": 1.49, "Rh1–H12": 1.75}, "bader_charge_e": -0.25, "bader_charges_e": {"Rh1": -0.02, "C2": -0.11, "C4": -0.09, "C6": -0.11, "C8": -0.08, "C10": -0.07}, "work_function_eV": {"clean": 5.37, "with_it": 4.44}, "d_band_centre_of_the_bonded_atoms_when_clean_eV": -1.69, "largest_move_of_a_slab_atom_Å": 0.36, "wavenumbers_cm-1": "473i 54 78 97 136 144 167 299 311 408 554 571 719 723 750 777 789 855 873 895 935 963 1022 1023 1162 1190 1214 1282 1306 1333 1592 2915 3005 3051 3067 3072", "structure_Å": "Rh1 0.00 0.00 1.76; C2 -3.48 0.53 2.09; H3 -2.91 1.33 2.57; C4 -4.92 0.51 2.09; H5 -5.54 1.27 2.57; C6 -5.35 -0.90 2.02; H7 -6.35 -1.23 2.31; C8 -4.18 -1.74 2.10; H9 -4.19 -2.77 2.48; C10 -2.97 -0.89 2.16; H11 -2.39 -1.07 3.09; H12 -1.27 -1.20 1.84; Rh(s) -1.64 1.26 0.07; Rh(s) -1.85 -1.46 0.32; Rh(s) 1.05 1.31 -0.03; Rh(s) 1.00 -1.49 0.04; Rh(s) -4.39 1.20 0.15; Rh(s) -4.48 -1.55 0.03"}}, "run_times": ["a search for a fragment's poses with the learned potential PET-MAD (91 atoms): 634 s on 16 vCPUs (AMD EPYC).", "a search for a step's saddles with the learned potential PET-MAD (92 atoms): 5,679 s on 16 vCPUs (Intel Xeon).", "rev-vdW-DF2 search for a saddle and its ends in our DFT code, with the learned potential PET-MAD choosing the steps (92 atoms): 4,791 s on 16 vCPUs (AMD EPYC).", "rev-vdW-DF2 relaxation of a slab in our DFT code (80 atoms): 67 s on 16 vCPUs (Intel Xeon).", "rev-vdW-DF2 single point on a slab in our DFT code, with a search for lower electronic states, 3 runs (80 to 92 atoms): 36 to 660 s each on 16 vCPUs (AMD EPYC, Intel Xeon).", "r²SCAN+rVV10 single point on a slab in our DFT code, with a search for lower electronic states, 2 runs (80 to 92 atoms): 157 to 231 s each on 16 vCPUs (AMD EPYC).", "optB88-vdW single point on a slab in our DFT code, with a search for lower electronic states, 2 runs (80 to 92 atoms): 129 to 269 s each on 16 vCPUs (Intel Xeon).", "RPBE single point on a slab in our DFT code, with a search for lower electronic states, 2 runs (80 to 92 atoms): 90 to 153 s each on 16 vCPUs (AMD EPYC, Intel Xeon).", "searches for saddles and their ends with a learned potential, and not DFT (92 atoms): 10 s on one shared H100.", "rev-vdW-DF2 force constants of an adsorbate by finite differences in our DFT code, 2 runs (92 atoms): 708 to 1,036 s each on 16 vCPUs (AMD EPYC, Intel Xeon)."]}